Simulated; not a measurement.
{"formula": "Hg2GeSiAs4", "space_group": "I-4", "property": "point defect", "of": {"defect": "Ge vacancy"}, "method": {"name": "r²SCAN+rVV10 supercell at one k-point, searched from several starting structures in PBEsol, corrected for its size, and set against HSE06's band edges", "program": "VASP 6.6.1, with our DFT code for the band edges and the permittivity, and pydefect 0.10.1 for the correction", "known_error": "This sort of defect wasn't checked systematically, but donors' levels deeper than 0.1 eV were 0.4 eV from measured ones on average, and anion vacancies' 0.6 eV; formation energies were 0.5 eV off for Schottky and Frenkel pairs, nearly all in halides, and a like calculation of neutral oxygen vacancies was 0.8 eV off; those tests had no host whose gap r²SCAN closes."}, "notes": ["At a charge of −2 or above, the vacancy's holes can bond the anions around it in many ways. So further starting structures brought those anions together, or moved one towards the empty site. The most promising new structures, if any, were also relaxed in r²SCAN+rVV10, and count where it finds them clearly lower. A still lower one isn't ruled out."], "caution": "Some of these results are doubtful; see the notes after them.", "values": {"host_band_gap_eV": 0.09, "stable_charges": [0], "transition_levels": [], "formation_energy_with_fermi_level_at_valence_band_top_eV": {"+2": 1.43, "0": 1.19, "-1": 1.76, "-2": 2.37}, "formation_energy_with_fermi_level_in_mid_gap_eV": 1.19, "growth_for_these_energies": {"favours_the_defect": "most", "chemical_potentials_from_elements_at_0_K_eV": {"Ge": -0.18}, "in_equilibrium_with": ["the phases into which the crystal would decompose, in its place", "elemental As", "solid GeAs₂ from the Materials Project"]}, "opposite_growth": {"chemical_potentials_from_elements_at_0_K_eV": {"Ge": -0.05}, "in_equilibrium_with": ["the phases into which the crystal would decompose, in its place", "solid GeAs₂ from the Materials Project", "solid GeAs from the Materials Project"], "adds_to_formation_energy_eV": 0.13}}, "structure": {"cell": {"a": 5.916, "c": 11.156}, "sites": [["Hg", "2a", 0, 0, 0], ["Hg", "2c", 0, 0.5, 0.25], ["Ge", "2b", 0, 0, 0.5], ["Si", "2d", 0, 0.5, 0.75], ["As", "8g", 0.2171, 0.2558, 0.6277]], "relaxed_in": "r²SCAN+rVV10", "starting_structure": "a calculated one from the Open Quantum Materials Database"}, "ground_state": {"method": "r²SCAN+rVV10", "program": "our DFT code", "energy_above_hull_meV_per_atom": 47, "magnetic_order": "none"}, "notes_on_the_results": {"notes": ["Charges from +2 to −4 were calculated, in a supercell of 48 atoms whose images lie 10.9 Å apart. There, at one mean-value k-point, away from Γ, VASP relaxed 33 defect structures with PBEsol, and then, with r²SCAN+rVV10, the best at each charge that the defect held. A relaxation stops, often at its first step in the second functional, once it is predicted to gain under 4 meV more in the first or 8 meV in the second, and that gain is counted. One that runs out of steps may have up to 50 meV left. The size correction (after Kumagai and Oba) uses a static permittivity of 24, from our DFT code's perturbation theory with r²SCAN. That functional gives this crystal next to no gap, so the permittivity is a rough one, from a coarse k-mesh that avoids the points of high symmetry.", "Aligned by the mean electrostatic potential, HSE06's valence-band top lies 0.12 eV below r²SCAN+rVV10's, and its conduction-band bottom 0.05 eV below r²SCAN+rVV10's, whose gap is 0.02 eV with the supercell's settings. Since its bands meet or nearly do, r²SCAN+rVV10's edges needn't be the same states as HSE06's, so whatever rests on them is rough. Spin–orbit coupling is left out, and may narrow that gap by up to a few tenths of an eV. Unless it is said below, a deep level stays put while those edges move, so its depth changes by that edge's shift.", "The defect is neutral at every Fermi level, with no level in the gap. No positive state was found to be stable in the gap (though the crossing (+2/0) lies only 0.12 eV inside the valence band). No negative state was found to be stable in the gap (though the crossing (0/−1) lies only 0.48 eV inside the conduction band).", "At a charge of 0, one As atom nearby moves 2.3 Å, into the empty site, and then has 3 As at 2.47 to 2.51 Å.", "At a charge of +2 it or the atoms near it can rearrange, but the best such structure that was found misses being stable by 0.24 eV where it comes nearest: one As atom nearby moves 2.2 Å, into the empty site, and then has 3 As at 2.48 Å.", "These energies put the crystal 47 meV per atom above its competing phases of other formulas, so it is taken as level with them, which narrows the chemical potentials' range or fixes them.", "With the Fermi level at the valence-band top, the formation energy is 2.90 eV at a charge of −3 and 3.32 eV at −4. By these runs those charges are never stable, and in a larger cell the defect may not keep them.", "At a charge of 0 it has in effect become As on Ge's site beside a vacancy of As. No barrier to that change was calculated, so a plain vacancy may persist, with other levels. Only the nearest neighbours are listed, so longer bonds may be left out.", "The remaining notes are on the crystal's structure and ground state.", "The ground state's bands, in r²SCAN+rVV10, touch or overlap only slightly, and that functional can close a real gap."]}, "run_times": {"this_property": ["Our DFT code, r²SCAN single point, 2 runs (8 atoms): 8 s (4×4×4 k-mesh) and 14 s (200 k-points) on 4 vCPUs (AMD EPYC).", "Our DFT code, r²SCAN single point with band energies, 5 runs (8 atoms): from 7 s (5×5×5 k-mesh, bands at 4 k-points) to 30 s (128 k-points, bands at 98 k-points) on 4 vCPUs (AMD EPYC), summing to 80 s.", "Our DFT code, r²SCAN single point with band energies (8 atoms, 128 k-points, bands at 545 k-points): 30 s on 16 vCPUs (AMD EPYC).", "Our DFT code, HSE06 single point with band energies, 4 runs (8 atoms, 75 k-points, bands at 3 k-points): 66 s to 1.8 min each on 16 vCPUs (AMD EPYC), summing to 5.3 min.", "Our DFT code, r²SCAN DFPT permittivity and Born charges with their ground state (8 atoms, 4×4×4 k-mesh): 3.0 min on 16 vCPUs (AMD EPYC).", "Our DFT code, r²SCAN DFPT Γ-point phonons with their ground state (8 atoms, 4×4×4 k-mesh): 11 min on 16 vCPUs (AMD EPYC).", "pydefect, finite-size charge corrections, 32 runs: 2 to 3 s each on 4 vCPUs, summing to 67 s.", "Its runs, timed or not, include those on the perfect crystal, and any on an element, but not those behind its hull of competing phases."]}}